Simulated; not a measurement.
{"formula": "Ba3P2", "space_group": "P-3m1", "property": "orbital make-up of the electronic states", "method": {"name": "r²SCAN+rVV10, with Löwdin's projections of the states", "program": "our DFT code", "known_error": "In our tests on 61 crystals, our DFT code and VASP agreed within 0.05 eV on a centre and 1 point on a share nine times in ten, but another choice of orbitals often changes a share by 10 to 60% of itself, and typically moves a centre by 0.1 eV, or by 0.3 for an early metal's d and 0.7 for a metal's p."}, "notes": ["Our DFT code projects the states on free atoms' orbitals, made orthogonal by Löwdin's method, and our own script averages over energy, so counts and shares are approximate.", "A shell's centre is the mean energy of the middle 80% of its filled states, over all its element's atoms, and its marks are the means around their 10% and 90% points. Its count includes its share of the bonds, so a formally empty shell has one too.", "Energies are from the valence-band top, and states are counted down to −17 eV. A shell may have gaps between its marks, so its centre is a mean and needn't be a level. Weight in a distant band can pull a mark far out, and the centre too.", "The shares of the highest filled and the lowest empty state are means over any states that are degenerate with them. Those within 0.3 eV can differ, since a flatter band nearby can outweigh that state.", "The rest of the states lies in shells that aren't named, such as most elements' outer s, or in no orbital, as between the atoms. Most metals' empty p shells aren't projected on, so their neighbours' counts and shares take in part of that weight.", "The empty d shell of Ba is projected on for the shares, and not for the counts.", "The d shell of Ba is wide enough to take in part of the neighbours' states, so its weight in the filled states can be too high.", "These states are calculated without spin–orbit coupling, which would split Ba 5p."], "caution": "The crystal's structure or ground state is in some doubt; see the notes after the results.", "structure": {"cell": {"a": 5.444, "c": 6.86}, "sites": [["Ba", "1a", 0, 0, 0], ["Ba", "2d", "1/3", "2/3", 0.3026], ["P", "2d", "1/3", "2/3", 0.7843]], "relaxed_in": "r²SCAN+rVV10", "starting_structure": "a calculated one from the Alexandria database"}, "values": {"filled_shells": {"Ba 5p": {"electrons_per_atom": 6.0, "centre_eV": -13.34, "lower_mark_eV": -14.0, "upper_mark_eV": -12.8}, "P 3p": {"electrons_per_atom": 5.0, "centre_eV": -1.07, "lower_mark_eV": -1.8, "upper_mark_eV": -0.4}}, "shares_within_0.3_eV_of_the_valence_band_top_percent": {"P 3p": 79, "Ba 5d": 14, "the rest": 7}, "shares_within_0.3_eV_of_the_conduction_band_bottom_percent": {"Ba 5d": 90, "P 3p": 6, "the rest": 5}, "shares_of_the_highest_filled_state_percent": {"P 3p": 88, "Ba 5d": 6, "the rest": 6}, "shares_of_the_lowest_empty_state_percent": {"Ba 5d": 95, "P 3p": 1, "the rest": 4}}, "ground_state": {"method": "r²SCAN+rVV10", "program": "our DFT code", "energy_above_hull_meV_per_atom": 26, "magnetic_order": "none"}, "notes_on_the_results": {"notes": ["The highest energy at which Ba 5p holds most of the states is −12.79 eV, and the next band begins 3.90 eV above that.", "The remaining notes are on the crystal's structure and ground state.", "The crystal lies 26 meV per atom above another structure of this formula, one from the Materials Project in space group I-42d.", "In r²SCAN+rVV10, a gap as narrow as this crystal's is often half the real one, or less."]}, "run_times": {"this_property": ["Our DFT code, r²SCAN+rVV10 single point with density of states, 2 runs (5 atoms, 180 k-points, 1,152-point k-mesh for the density of states): 9 to 10 s each on 16 vCPUs (AMD EPYC).", "Of these, the runs added for the analysis of the shells (methods run: r²SCAN+rVV10) used 2.4 vCPU-minutes.", "Of these, the runs added for the analysis of the band edges (methods run: r²SCAN+rVV10) used 2.7 vCPU-minutes.", "A calculation may also rest on runs that weren't added for it."]}}